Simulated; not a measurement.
{"formula": "YMgZn", "space_group": "Pnma", "property": "Bader charges", "method": {"name": "r²SCAN, with Bader's analysis of the density", "program": "our DFT code", "known_error": "In our tests on over 100 crystals, our DFT code's and VASP's mean charges of an element differed by 0.01 e in the median, and by about 0.3 e at most, in perchlorates, where our DFT code's match a calculation with all the electrons."}, "notes": ["A Bader charge is not an oxidation state: in a salt it's usually smaller, and in an alloy it also counts how the atoms share the space.", "Our own script averages the atoms' charges, and gives any maximum of the density on a bond between two like atoms of a non-metal or metalloid to those atoms.", "Electrons between the atoms, as in an electride, count as an atom's unless the density has a maximum there."], "structure": {"cell": {"a": 6.107, "b": 4.924, "c": 8.865}, "sites": [["Y", "4c", 0.2012, 0.25, 0.0789], ["Mg", "4c", 0.0168, 0.25, 0.7237], ["Zn", "4c", 0.2027, 0.25, 0.4094]], "relaxed_in": "r²SCAN", "starting_structure": "a calculated one from the Open Quantum Materials Database"}, "values": {"mean_charges_e": {"Y": 1.38, "Mg": 1.02, "Zn": -2.4}, "mean_basin_volumes_Å3": {"Y": 18.5, "Mg": 11.5, "Zn": 36.6}}, "ground_state": {"method": "r²SCAN", "program": "our DFT code", "energy_above_hull_meV_per_atom": 11, "magnetic_order": "none"}, "notes_on_the_results": {"notes": ["The remaining notes are on the crystal's structure and ground state.", "The crystal lies 11 meV per atom above another structure of this formula, one from the Materials Project in space group P-62m."]}, "run_times": {"this_property": ["Our DFT code, r²SCAN single point with Bader charges (12 atoms, 336 k-points): 13 s on 16 vCPUs (AMD EPYC)."]}}